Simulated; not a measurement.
{"formula": "Mo2Se3S", "space_group": "P-6m2", "property": "phonon spectrum", "method": {"name": "harmonic phonons by finite displacements in r²SCAN+rVV10", "program": "The DFT code for the forces and phonopy 4.13 for the interpolation, with our own scripts for the force constants and sums", "known_error": "In our tests of r²SCAN on insulators without moments, the highest optical frequency at Γ, without any longitudinal shift, was typically 1.3% from the measured one (91 crystals) and the entropy at 298 K 1.2% (62), with nine in ten within about 6 and 4%, but one soft polar mode was 30% too low."}, "notes": ["The force constants are from frozen waves at 4 distinct wavevectors, on a superlattice that is at least 6 Å across. One 10.5 Å across wasn't run, since it might have passed our limits on one calculation's memory, time or number of runs.", "The LO–TO splitting is from Born charges and ε∞ found by perturbation theory with r²SCAN.", "The sums over the modes are given whether or not the crystal survives to each temperature, and leave out anharmonicity and thermal expansion.", "An instability between the calculated wavevectors could be missed, as could a weak one to a uniform strain.", "The Debye temperature is that of a Debye spectrum with the same mean frequency, and can lie far from the usual one, which rests on the sound waves.", "The dispersion's lines are in the reciprocal axes of the conventional cell, and run from Γ up to the wave that doubles the primitive cell. A point with * is interpolated, which is least sure for the lowest branches, and can make a real mode imaginary. At ζ = 0 the longitudinal modes have their shift for that direction. On a superlattice under 10 Å across, a low mode with * can be off by half or more, as one was in our test of HfVGe."], "caution": "Some of these results are doubtful; see the notes after them.", "structure": {"cell": {"a": 3.27, "c": 25.868}, "sites": [["Mo", "1a", 0, 0, 0], ["Mo", "1b", 0, 0, 0.5], ["Mo", "2h", "1/3", "2/3", 0.2456], ["Se", "2g", 0, 0, 0.1811], ["Se", "2g", 0, 0, 0.3102], ["Se", "2h", "1/3", "2/3", 0.4355], ["S", "2h", "1/3", "2/3", 0.059]], "relaxed_in": "r²SCAN+rVV10", "starting_structure": "a calculated one from the Alexandria database"}, "values": {"has_imaginary_modes": null, "highest_frequency_cm-1": 455, "optical_frequencies_at_gamma_cm-1": [17, 17, 19, 19, 27, 27, 31, 34, 47, 170, 170, 170, 170, 171, 171, 245, 246, 248, 274, 274, 290, 290, 290, 290, 290, 290, 356, 358, 358, 365, 365, 407, 455], "frequencies_at_zone_boundary_cm-1": {"A": [9, 9, 10, 10, 16, 18, 23, 23, 26, 26, 40, 46, 170, 170, 170, 170, 171, 171, 245, 246, 248, 274, 274, 290, 290, 290, 290, 290, 290, 357, 358, 358, 365, 365, 407, 455], "M": [112, 113, 114, 138, 142, 144, 150, 161, 163, 164, 166, 187, 187, 188, 207, 209, 212, 224, 227, 227, 228, 286, 286, 286, 290, 300, 300, 300, 302, 302, 302, 316, 340, 341, 364, 395], "L": [112, 113, 114, 139, 141, 144, 150, 161, 163, 164, 166, 187, 187, 188, 207, 209, 212, 224, 227, 227, 228, 286, 286, 286, 290, 300, 300, 300, 302, 302, 302, 316, 340, 341, 364, 395]}, "dispersion_cm-1": {"(ζ, 0, 0)": {"ζ = 0": [0, 0, 0, 17, 17, 19, 19, 27, 27, 31, 34, 47, 170, 170, 170, 170, 171, 171, 245, 246, 248, 274, 274, 290, 290, 290, 290, 290, 293, 356, 358, 358, 365, 365, 407, 455], "ζ = 1/4*": [78, 79, 81, 86, 87, 88, 100, 103, 123, 124, 124, 157, 178, 179, 180, 197, 198, 199, 226, 227, 227, 282, 288, 289, 289, 301, 301, 303, 303, 330, 330, 331, 351, 355, 403, 412], "ζ = 1/2": [112, 113, 114, 138, 142, 144, 150, 161, 163, 164, 166, 187, 187, 188, 207, 209, 212, 224, 227, 227, 228, 286, 286, 286, 290, 300, 300, 300, 302, 302, 302, 316, 340, 341, 364, 395]}, "(ζ, ζ, 0)": {"ζ = 0": [0, 0, 0, 17, 17, 19, 19, 27, 27, 31, 34, 47, 170, 170, 170, 170, 171, 171, 245, 246, 248, 274, 274, 290, 290, 290, 290, 290, 293, 356, 358, 358, 365, 365, 407, 455], "ζ = 1/3*": [146, 146, 147, 154, 154, 154, 165, 166, 167, 174, 200, 200, 200, 204, 205, 206, 209, 209, 209, 216, 218, 285, 285, 285, 295, 295, 295, 301, 301, 301, 305, 307, 314, 344, 353, 391], "ζ = 1/2": [112, 113, 114, 138, 142, 144, 150, 161, 163, 164, 166, 187, 187, 188, 207, 209, 212, 224, 227, 227, 228, 286, 286, 286, 290, 300, 300, 300, 302, 302, 302, 316, 340, 341, 364, 395]}, "(0, 0, ζ)": {"ζ = 0": [0, 0, 0, 17, 17, 19, 19, 27, 27, 31, 34, 47, 170, 170, 170, 170, 171, 171, 245, 246, 248, 274, 274, 290, 290, 290, 290, 290, 290, 357, 358, 358, 365, 365, 407, 455], "ζ = 1/4*": [5, 5, 9, 14, 14, 22, 22, 25, 26, 26, 38, 47, 170, 170, 170, 170, 171, 171, 245, 246, 248, 274, 274, 290, 290, 290, 290, 290, 290, 357, 358, 358, 365, 365, 407, 455], "ζ = 1/2": [9, 9, 10, 10, 16, 18, 23, 23, 26, 26, 40, 46, 170, 170, 170, 170, 171, 171, 245, 246, 248, 274, 274, 290, 290, 290, 290, 290, 290, 357, 358, 358, 365, 365, 407, 455]}}, "density_of_states": {"bin_width_cm-1": 25, "percent_of_modes": [0, 1, 3, 4, 7, 9, 8, 10, 14, 3, 0, 14, 15, 6, 3, 2, 2, 0, 0]}, "mean_frequency_cm-1": 226, "mean_frequency_by_element_cm-1": {"Mo": 235, "Se": 193, "S": 306}, "debye_temperature_of_the_mean_frequency_K": 433, "widest_gap_cm-1": 26, "branch_groups": [{"branches": 21, "range_cm-1": [0, 248], "kinetic_energy_percent": {"Se": 71, "Mo": 25}}, {"branches": 15, "range_cm-1": [274, 455], "kinetic_energy_percent": {"Mo": 46, "S": 33, "Se": 21}}], "zero_point_energy_meV_per_atom": 42.0, "vibrational_free_energy_meV_per_atom": {"50 K": 42, "100 K": 39, "200 K": 26, "298 K": 3, "600 K": -109, "1000 K": -316}, "vibrational_entropy_J_per_K_mol_atoms": {"50 K": 1.8, "100 K": 7.1, "200 K": 18.3, "298 K": 26.7, "600 K": 43.2, "1000 K": 55.7}, "isochoric_heat_capacity_J_per_K_mol_atoms": {"50 K": 4.1, "100 K": 11.8, "200 K": 19.8, "298 K": 22.3, "600 K": 24.3, "1000 K": 24.7}, "isochoric_specific_heat_at_298_K_J_per_g_K": 0.291, "mean_on_site_force_constant_N_per_m": {"Mo": 364, "Se": 195, "S": 191}, "rms_displacement_along_one_axis_at_298_K_Å": null, "rms_displacement_along_one_axis_at_0_K_Å": null, "rms_displacement_by_axis_at_298_K_Å": null}, "ground_state": {"method": "r²SCAN+rVV10", "program": "dft", "energy_above_hull_meV_per_atom": 9, "magnetic_order": "none"}, "notes_on_the_results": {"notes": ["The optical frequencies at Γ are without the shift of the longitudinal modes, which takes none above the highest.", "The zone's boundary is listed only where a wave doubles the cell. The softest mode there has 62% of its kinetic energy on Se and 38% on Mo, and moves the atoms mostly perpendicular to c.", "A mode at Γ or on the zone's boundary is too soft, beside the calculation's noise, to be sure of its frequency or that it's real, so the displacements are unsettled and may be far off, and the sums at 50 to 200 K are less sure than the rest.", "The remaining notes are on the crystal's structure and ground state.", "The crystal's relaxation began in space group P3m1 with 12 atoms in the primitive cell, and ended within 0.03 Å of the higher symmetry of space group P-6m2.", "In r²SCAN+rVV10, a gap as narrow as this crystal's is often half the real one, or less."]}, "run_times": {"this_property": ["r²SCAN+rVV10 single point (12 atoms, 384 k-points): 33 s on 4 vCPUs (AMD EPYC).", "r²SCAN+rVV10 single point, 44 runs: from 29 s (12 atoms, 384 k-points) to 1.7 min (24 atoms, 192 k-points) on 16 vCPUs (AMD EPYC), summing to 54 min.", "r²SCAN DFPT permittivity and Born charges with their ground state (12 atoms, 288 k-points, further k-points of its own for the field's response): 52 s on 16 vCPUs (AMD EPYC).", "phonopy, phonon spectrum and thermal properties from given force constants (12 atoms): 2 s on 4 vCPUs (AMD EPYC).", "phonopy, phonon density of states from given force constants (12 atoms): 2 s on 4 vCPUs (AMD EPYC).", "phonopy, phonon dispersion from given force constants (12 atoms): 1 s on 4 vCPUs (AMD EPYC).", "Together these used 15 vCPU-hours."]}}